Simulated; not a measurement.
{"formula": "FrMn(SeO4)2", "space_group": "C2/m", "property": "refractive index and optical absorption", "method": {"name": "r²SCAN+U by independent particles, moved to HSE06's gap, without excitons, local fields, phonons or spin–orbit coupling", "program": "dft", "known_error": "We have no test on magnets, and in our tests on 54 other crystals with direct gaps over 1.2 eV, it missed the refractive index measured below the gap by 3% on average."}, "notes": ["The onsets share the error of HSE06's gap. In our tests on 44 magnetic insulators of 3d metals, HSE06 missed the measured gap, mostly an edge of absorption, by 0.7 eV on average, and was usually too wide.", "The remaining notes are on the crystal's structure and ground state.", "Nearly all the compounds of Fr from which the hull is built are copies of like elements' compounds, so a missing competing phase is likelier than usual.", "In our tests on oxides, the gap in r²SCAN with a U missed measured ones by 0.5 eV on average, and was about as often too wide as too narrow.", "r²SCAN+U can choose the wrong magnetic order, or give one to a crystal that really has none."], "caution": "Some of these results are doubtful; see the notes after them.", "values": {"refractive_index_at_long_wavelengths": 1.74, "electronic_permittivity": 3.03, "refractive_index_at_589_nm": 1.78, "refractive_index_at_589_nm_by_polarisation": {"at 16° from a": 1.71, "along b": 1.81, "at 12° from c": 1.82}, "birefringence_at_long_wavelengths": 0.087, "birefringence_at_589_nm": 0.105, "abbe_number": 24, "onset_of_direct_absorption_at_1_per_μm_eV": 3.73, "onset_above_band_gap_eV": 0.94, "onset_of_direct_absorption_at_10_per_μm_eV": 3.79, "direct_absorption_at_589_nm_per_μm": 0, "efficiency_of_an_ideal_solar_cell_0.5_μm_thick_by_direct_absorption_percent": 0.5}, "structure": {"cell": {"a": 8.868, "b": 5.359, "c": 8.892, "beta": 93.42}, "sites": [["Fr", "2a", 0, 0, 0], ["Mn", "2c", 0, 0, 0.5], ["Se", "4i", 0.3727, 0, 0.6713], ["O", "4i", 0.2415, 0, 0.5364], ["O", "4i", 0.3188, 0, 0.842], ["O", "8j", 0.0138, 0.251, 0.3431]], "relaxed_in": "r²SCAN+U (U = 1.7 eV on Mn)", "starting_structure": "a guess, made by putting other elements into another crystal's structure, with its cell estimated from like compounds, by learned potentials and a fit to DFT's volumes"}, "ground_state": {"method": "r²SCAN+U", "program": "dft", "energy_above_hull_meV_per_atom": 0, "magnetic_order": "antiferromagnetic"}, "notes_on_the_results": {"notes": ["Every transition is moved up by 1.48 eV, which makes the least direct gap 2.79 eV, as in HSE06. That is also its band gap.", "The transition across r²SCAN+U's least direct gap is forbidden or nearly so: its Kane energy 2|p|²/m is under 0.01 eV. No transition at that point up to 3.0 eV higher has a mean Kane energy of 1 eV.", "Direct absorption that is under 1 per μm, but can still matter in a thick piece, begins at the least direct gap of 2.79 eV.", "Some polarisation reaches 1 per μm at 3.72 eV, and at 4.94 eV all of them do, a spread of 1.22 eV. The first polarisation lies along b and the last at 21° from a, 90° apart.", "Up to 10 eV, the mean ε₂, smoothed by 0.1 eV, has peaks of 0.89 at 4.2 eV, 1.4 at 5.0 eV, 1.8 at 6.7 eV and 2.5 at 7.8 eV.", "Sunlight (AM1.5G) offers 3.2 mA/cm² above the band gap of 2.79 eV, of which a film 500 nm thick on a mirror, with no reflection at its front, absorbs 0.2. With only the radiative loss of a perfect absorber with that gap, a film's efficiency would be 0.5%. That is as uncertain as the absorption near the edge.", "The shift exceeds the gap that it corrects, so the strength of the absorption near the edge is uncertain. Where that absorption is strong, the index is uncertain too, even at long wavelengths. In a magnet one shift for all transitions is crude, and those within an ion's own shell, which colour many such crystals, are missing."]}, "run_times": {"this_property": ["HSE06 single point with band energies (24 atoms, 9 k-points, bands at 5 k-points, spin-polarised): 22 s on 32 vCPUs (AMD EPYC).", "r²SCAN+U single point with independent-particle optics, 2 runs (24 atoms, 100 k-points, spin-polarised): 48 s (1 k-point for the optics, 43 empty bands) and 26 min (94 empty bands, k·p interpolation between the k-points) on 16 vCPUs.", "Together these used 7.4 vCPU-hours."]}}